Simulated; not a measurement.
{"formula": "Ag2Zn5Ga4", "space_group": "C2/m", "property": "Bader charges", "method": {"name": "r²SCAN, with Bader's analysis of the density", "program": "our DFT code", "known_error": "In our tests on over 100 crystals, our DFT code's and VASP's mean charges of an element differed by 0.01 e in the median, and by about 0.3 e at most, in perchlorates, where our DFT code's match a calculation with all the electrons."}, "notes": ["Sites are numbered by element in the order of the structure's list, and are given only where an element's atoms differ by 0.05 e or more.", "A Bader charge is not an oxidation state: in a salt it's usually smaller, and in an alloy it also counts how the atoms share the space.", "Our own script averages the atoms' charges, and gives any maximum of the density on a bond between two like atoms of a non-metal or metalloid to those atoms.", "Electrons between the atoms, as in an electride, count as an atom's unless the density has a maximum there."], "values": {"mean_charges_e": {"Ag": -0.2, "Zn": 0.02, "Ga": 0.07}, "charges_of_unlike_sites_e": {"Zn1": -0.01, "Zn2": 0.05, "Zn3": 0.01}, "mean_basin_volumes_Å3": {"Ag": 19.3, "Zn": 15.4, "Ga": 17.6}}, "structure": {"cell": {"a": 16.93, "b": 2.794, "c": 8.836, "beta": 117.02}, "sites": [["Ag", "4i", 0.4066, 0, 0.457], ["Zn", "2a", 0, 0, 0], ["Zn", "4i", 0.2943, 0, 0.1358], ["Zn", "4i", 0.3417, 0, 0.8808], ["Ga", "4i", 0.1728, 0, 0.3863], ["Ga", "4i", 0.4667, 0, 0.2212]], "relaxed_in": "r²SCAN", "starting_structure": "a calculated one from the Alexandria database"}, "ground_state": {"method": "r²SCAN", "program": "our DFT code", "energy_above_hull_meV_per_atom": 117, "magnetic_order": "none"}, "run_times": {"this_property": ["Our DFT code, r²SCAN single point with Bader charges (11 atoms, 540 k-points): 21 s on 16 vCPUs (Intel Xeon)."]}}